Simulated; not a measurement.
{"series": "Core levels after adsorption of O on α-cristobalite SiO₂(101)", "what_changes": "how the surface is ended", "about": "These values are gathered from the members' own records, and the series may have further members that aren't given here. A pair of members is compared in the methods that have both. The methods disagree on it if two put it in opposite orders, each by more than any stated margin, and it's otherwise too close to tell if one is within that margin. Signs are counted likewise. A percentage is null where the mean size is within the margin. Agreement between methods doesn't show that they're right.", "quantities": [{"quantity": "O 1s binding energy from the clean face's vacuum level, in eV", "methods_and_checks": ["Plane-wave PAW DFT in VASP 6.6.1, as the difference of total energies with and without a core hole, corrected on a surface for the hole's periodic images. Each functional takes the same structure, which r²SCAN+rVV10 in our DFT code relaxed, mostly from a learned potential's proposal. Each element's binding energies are tied to one measured line, so the functionals' agreement on their size shows little, and it's their changes between members that test them. The runs have a frozen core, and on our test molecules r²SCAN's 2p shifts of Al, Si, P and S were on average 6 to 7% larger than all-electron PySCF's, by up to 0.6 eV, and some metals' were off by as large a share or more. A small shift whose initial- and final-state parts nearly cancel can be off by a larger one. A member with unlike atoms of an element gives the sort that its note names. Unless the quantity names an element, that atom can be of another element from one member to the next, as the one that binds comes first. Outside metals each face has its own zero, its vacuum level, so a change of binding energy between faces includes that of their potentials, and spectra wouldn't show it as it stands. Members can differ in their site and coverage, and their own records have the known errors."], "members": [{"member": "α-cristobalite SiO₂(101) with 4.9 F per nm²", "note": "1s of O, bonded to O and Si of the surface; its own record has a doubt; its sort is unchecked against measurements. Its energy was slow to settle, probably as electrons drifted into a level that the hole pulls down, so every functional's value may include some or all of that transfer.", "HSE06": 540.31, "PBEsol": 540.12}, {"member": "α-cristobalite SiO₂(101) with 4.9 Si–H per nm²", "note": "1s of O, bonded to O and Si of the surface; its own record has a doubt; its sort is unchecked against measurements. Its energy was slow to settle, probably as electrons drifted into a level that the hole pulls down, so every functional's value may include some or all of that transfer.", "HSE06": 538.84, "PBEsol": 538.75}, {"member": "α-cristobalite SiO₂(101) with 4.9 single silanols per nm²", "note": "1s of O, bonded to O and Si of the surface; its own record has a doubt; its sort is unchecked against measurements. Its energy was slow to settle, probably as electrons drifted into a level that the hole pulls down, so every functional's value may include some or all of that transfer.", "HSE06": 539.0}, {"member": "α-cristobalite SiO₂(101) with 2.4 OSiMe₃ and 2.4 OH per nm²", "note": "1s of O, bonded to O and Si of the surface; its own record has a doubt; its sort is unchecked against measurements. Its energy was slow to settle, probably as electrons drifted into a level that the hole pulls down, so every functional's value may include some or all of that transfer.", "HSE06": 538.5}]}, {"quantity": "shift from the substrate's own line, of a surface atom that the species has changed, in eV", "methods_and_checks": ["Plane-wave PAW DFT in VASP 6.6.1, as the difference of total energies with and without a core hole, corrected on a surface for the hole's periodic images. Each functional takes the same structure, which r²SCAN+rVV10 in our DFT code relaxed, mostly from a learned potential's proposal. Each element's binding energies are tied to one measured line, so the functionals' agreement on their size shows little, and it's their changes between members that test them. The runs have a frozen core, and on our test molecules r²SCAN's 2p shifts of Al, Si, P and S were on average 6 to 7% larger than all-electron PySCF's, by up to 0.6 eV, and some metals' were off by as large a share or more. A small shift whose initial- and final-state parts nearly cancel can be off by a larger one. A member with unlike atoms of an element gives the sort that its note names. Unless the quantity names an element, that atom can be of another element from one member to the next, as the one that binds comes first. Outside metals each face has its own zero, its vacuum level, so a change of binding energy between faces includes that of their potentials, and spectra wouldn't show it as it stands. Members can differ in their site and coverage, and their own records have the known errors."], "members": [{"member": "α-cristobalite SiO₂(101) with 4.9 F per nm²", "note": "1s of surface O bonded to Si, and to O of the species; its own record has a doubt; its sort is unchecked against measurements. Its energy was slow to settle, probably as electrons drifted into a level that the hole pulls down, so every functional's value may include some or all of that transfer.", "r²SCAN": 1.32, "HSE06": 1.44, "PBEsol": 1.34}, {"member": "α-cristobalite SiO₂(101) with 4.9 Si–H per nm²", "note": "1s of surface O bonded to Si, and to O of the species; its own record has a doubt; its sort is unchecked against measurements. Its energy was slow to settle, probably as electrons drifted into a level that the hole pulls down, so every functional's value may include some or all of that transfer.", "HSE06": 1.24, "PBEsol": 1.13}, {"member": "α-cristobalite SiO₂(101) with 4.9 single silanols per nm²", "note": "1s of surface O bonded to Si, and to O of the species; its own record has a doubt; its sort is unchecked against measurements. Its energy was slow to settle, probably as electrons drifted into a level that the hole pulls down, so every functional's value may include some or all of that transfer.", "HSE06": 1.16, "PBEsol": 1.07}, {"member": "α-cristobalite SiO₂(101) with 2.4 OSiMe₃ and 2.4 OH per nm²", "note": "1s of surface O bonded to Si, and to O of the species; its own record has a doubt; its sort is unchecked against measurements. Its energy was slow to settle, probably as electrons drifted into a level that the hole pulls down, so every functional's value may include some or all of that transfer.", "HSE06": 1.16, "PBEsol": 0.97}]}]}